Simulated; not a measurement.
{"formula": "Sr2Bi2O5", "space_group": "Pnma", "property": "band gap", "method": {"name": "HSE06, without phonons or spin–orbit coupling, but for the values that name the coupling", "program": "dft", "known_error": "In our tests on 150 semiconductors to which it gave 1 to 4 eV, HSE06 missed the measured gap by 0.3 eV on average, and was up to about 1 eV too narrow in ionic ones."}, "notes": ["HSE06's band edges were sought on its k-mesh, at points where the ground state's bands lie at or near their edges, and where its own levels pointed to a narrower gap. So a place that symmetry doesn't fix is usually taken from those bands, and is only rough.", "The change that spin–orbit coupling makes to the gap is from HSE06 made self-consistent with it.", "Coordinates of k are in the reciprocal axes of the conventional cell."], "caution": "The crystal's structure or ground state is in some doubt; see the notes after the results.", "values": {"band_gap_eV": 3.2, "gap_type": "indirect", "valence_top_at": "Γ", "conduction_bottom_at": "near k = (0, 0.27, 0)", "least_direct_gap_eV": 3.27, "least_direct_gap_at": "near k = (0, 0.2, 0)", "band_gap_with_spin_orbit_eV": 3.16, "least_direct_gap_with_spin_orbit_eV": 3.23}, "structure": {"cell": {"a": 14.385, "b": 6.185, "c": 7.671}, "sites": [["Sr", "4c", 0.0533, 0.25, 0.1233], ["Sr", "4c", 0.0661, 0.25, 0.6267], ["Bi", "4c", 0.3089, 0.25, 0.369], ["Bi", "4c", 0.3161, 0.25, 0.8836], ["O", "4c", 0.258, 0.25, 0.6282], ["O", "8d", 0.0864, 0.5102, 0.3674], ["O", "8d", 0.0929, 0.511, 0.882]], "relaxed_in": "r²SCAN", "starting_structure": "a calculated one from the Materials Project"}, "ground_state": {"method": "r²SCAN", "program": "dft", "energy_above_hull_meV_per_atom": 0, "band_gap_eV": 2.67, "band_gap_with_spin_orbit_eV": 2.61, "magnetic_order": "none"}, "notes_on_the_results": {"notes": ["At their nearest, the two edges' k-points lie 0.28 Å⁻¹ apart.", "The remaining notes are on the crystal's structure and ground state.", "Learned potentials relaxed some other structures of this formula and put them higher, and DFT didn't calculate them, so one may still be lower."]}, "run_times": {"this_property": ["HSE06 single point with band energies (36 atoms, 18 k-points, bands at 2 k-points): 4.3 min on 32 vCPUs (AMD EPYC).", "HSE06 single point with band energies (36 atoms, 8 k-points, bands at 2 k-points): 3.0 min on 16 vCPUs (Intel Xeon).", "HSE06+SOC single point with band energies (36 atoms, 8 k-points, bands at 2 k-points): 3.9 h on 8 vCPUs (Intel Xeon).", "Together these used 34 vCPU-hours."]}}